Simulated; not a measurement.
{"formula": "Sr3InAlSi2", "space_group": "Imm2", "property": "optical response and colour of a metal", "method": {"name": "r²SCAN", "program": "dft", "known_error": "In our tests on 21 metals, its reflectance near 633 nm missed the measured one by 4 percentage points in the median, but by 19 to 28 in copper, TiN and AuAl₂, and in an earlier test by 38 in VN."}, "notes": ["The spectrum is that of independent particles, without local fields or spin–orbit coupling. The free electrons' damping isn't calculated, but taken as 0.1 eV. The transitions between bands are smeared by 0.1 eV, and their lifetimes, which would smooth peaks and dips, are left out.", "A reflectance is a flat surface's at normal incidence, and the colour is that of its mirror reflection in daylight. They and ε are means over polarisations. The film is free-standing and has that mean ε, and the sunlight is AM1.5G. The sphere is far smaller than the wavelength, and a value for a range is a mean over photon energy.", "The lowest plasmon is taken as the first energy at which ε₁ rises through zero with an ε₂ under 2, or under 5 if that zero is sharp. The strongest peak of energy loss can lie far higher."], "structure": {"cell": {"a": 4.27, "b": 4.867, "c": 19.546}, "sites": [["Sr", "2a", 0, 0, 0], ["Sr", "2a", 0, 0, 0.3715], ["Sr", "2b", 0, 0.5, 0.6829], ["In", "2b", 0, 0.5, 0.2511], ["Al", "2b", 0, 0.5, 0.1149], ["Si", "2a", 0, 0, 0.546], ["Si", "2a", 0, 0, 0.8311]], "relaxed_in": "r²SCAN", "starting_structure": "a calculated one from the Open Quantum Materials Database"}, "values": {"unscreened_plasma_energy_of_free_electrons_eV": 2.36, "least_unscreened_plasma_energy_over_polarisations_eV": 0.83, "polarisation_of_plasmon_and_onset": "along a", "lowest_plasmon_eV": 0.69, "interband_onset_eV": 0.67, "width_of_clear_window_above_plasmon_eV": 0.0, "reflectance_percent": {"450 nm": 44, "550 nm": 44, "633 nm": 39, "650 nm": 39}, "permittivity_at_633_nm": {"ε1": 11, "ε2": 12}, "interband_ε2": {"0.5 eV": 6.0, "0.75 eV": 7.3, "1 eV": 11, "1.25 eV": 9.3, "1.5 eV": 8.2, "2 eV": 12, "3 eV": 13, "5 eV": 5.3}, "colour_CIELAB": {"L*": 71, "a*": -2, "b*": -1, "C*": 3}, "sunlight_absorbed_by_an_opaque_piece_percent": 59, "daylight_through_a_10_nm_film_percent": 29, "width_of_hyperbolic_range_eV": 0.33, "absorption_of_a_small_sphere_in_water_um2_per_um3": {"400 to 700 nm": 12, "700 to 1350 nm": 4.7}, "mean_interband_ε2_from_800_to_2500_nm": 8.4}, "ground_state": {"method": "r²SCAN", "program": "dft", "energy_above_hull_meV_per_atom": 34, "magnetic_order": "none"}, "notes_on_the_results": {"notes": ["The free electrons' plasma energy is 2.36 eV (3.0 along a, 2.6 along b and 0.8 along c). The plasmon is given for light polarised along a, where the crystal conducts best. With the transitions between bands, the lowest plasmon lies at 0.69 eV, where that polarisation's ε₁ rises through zero and ε₂, with the free electrons' part, is 3.8. With such a loss a zero counts only if its width is under a fifth of its energy, and this one's width is 0.12 eV, which depends on the assumed damping. By axis, the lowest plasmons are: 0.69 eV along a, none under 8 eV (a zero at 0.98 eV is too damped) along b and none under 8 eV (a zero at 0.14 eV is too damped) along c.", "Up to 8 eV, the mean ε₂ of the transitions between bands has local peaks of 11 at 1.1 eV and 16 at 2.3 eV. For light polarised along a, the ε₂ of the transitions between bands first reaches 1 at 0.67 eV. It is over 1 at the plasmon, so no clear window, in which it would stay under 1, opens there.", "At 633 nm, by axis, ε is 13 + 15i along a, 9.5 + 7.1i along b and 9.6 + 14i along c. Depending on the polarisation, it reflects 44% along a, 33% along b and 42% along c, a contrast of 11 points.", "Between 0.5 and 5 eV, a small sphere of it in water absorbs with its most prominent peak at 0.90 eV, where its cross-section for each volume is 7.5 μm² per μm³ and ε is −1.7 + 4.6i for the polarisation that absorbs most. By 5 eV that cross-section has risen further, to 98. The sphere's plasmon needs ε₁ near −3.5 and a small ε₂.", "From 0.3 eV, the lowest energy that is looked at, to 0.63 eV the crystal is hyperbolic: ε₁ is negative for one polarisation and positive for another, and in both larger in size than ε₂. The loss matters least at 0.40 eV, where ε is −37 + 14i along a, −19 + 24i along b and 22 + 1.6i along c. Its upper end is set by the negative ε₁, and just beyond it ε is −11 + 11i along b."]}, "run_times": {"this_property": ["r²SCAN single point with independent-particle optics (7 atoms, 320 k-points, 160-point k-mesh for the optics, 99 bands, k·p interpolation between the k-points): 77 s on 4 vCPUs (AMD EPYC)."]}}